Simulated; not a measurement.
{"property": "capture of carriers at a defect's level", "host": "Hf₀.₅Zr₀.₅O₂ in hafnia's polar orthorhombic form, with Hf and Zr in alternate (001) planes", "formula": "HfZrO4", "space_group": "Pc", "defect": "F on a site of O next to Y on a site of Zr", "symbol": "F_O–Y_Zr", "level": "(+1/0)", "lies_on": "site 1 of O's 4 kinds (1 Hf and 2 Zr at a mean 2.11 Å in the crystal)", "series": ["Capture at the levels of F_O–Y_Zr in Hf₀.₅Zr₀.₅O₂ in hafnia's polar orthorhombic form, with Hf and Zr in alternate (001) planes", "Capture at the (+1/0) level of F_O in Hf₀.₅Zr₀.₅O₂ in hafnia's polar orthorhombic form, with Hf and Zr in alternate (001) planes, alone and with a neighbouring defect", "Capture at the (+1/0) level of Y_Zr in Hf₀.₅Zr₀.₅O₂ in hafnia's polar orthorhombic form, with Hf and Zr in alternate (001) planes, alone and with a neighbouring defect"], "method": "Every value is calculated by DFT, and not measured, in our plane-wave PAW DFT code. Each is under its method's name: the screened hybrid HSE06; DD-r²SCAN, which is r²SCAN with a share of 1/ε∞ = 0.205 of unscreened exact exchange; the middle-range hybrid HISS; or plain r²SCAN, whose gap is too narrow. The cell has 144 sites, on r²SCAN's lattice, with one mean-value k-point and smooth cutoffs centred on 510 eV (HSE06 and HISS) and 570 eV (DD-r²SCAN and r²SCAN). Each charge's start came from a search of many sites, shapes and spins in r²SCAN and HSE06, on an earlier build. HSE06 relaxed those starts. To find two states that a downhill path joins, one charge's structure is then given the other charge and relaxed. Each method relaxed both states at those spins, and followed each along the line through the minima, with closed shells kept unpolarised. Lower electronic states were searched for at both minima's structures, and not at the other points. The points take a looser SCF tolerance than the default, which moved a test's energy by under 0.2 meV. Where the carrier leaves its orbital on the defect, the difference of the two curves is extended as a straight line. Levels have Kumagai and Oba's correction (Phys. Rev. B 89, 195205), and count from that method's own band edges. The ions beyond the cell are added, as a second vibration that a point charge displaces, to the relaxation energies, Huang–Rhys factors, light, barriers and cross-sections. Cross-sections follow Alkauskas, Yan and Van de Walle (Phys. Rev. B 90, 075202), on each method's anharmonic curves. All take HSE06's electron–phonon coupling with the bands within 26 meV of the edge, uncorrected for the cell's charge, and a point charge's Sommerfeld factor at HSE06's harmonic mean mass. That analysis is by our own code. There is no spin–orbit coupling, dispersion term, vibrational entropy or narrowing of the gap by vibrations.", "lab_check": {"result": "This kind missed most of the marks that were set before it was compared with measurements. Only its levels passed. The figures are HSE06's, mostly for Si, Ge and GaN, and no gate oxide or silicon nitride was checked.", "levels": "Passed in HSE06 and DD-r²SCAN, and missed in the other two. 55 of 57 were found, and missed by 0.13 eV on average (10% of the gap), and by up to 0.67. DD-r²SCAN's missed by 0.13, HISS's by 0.18 and r²SCAN's by 0.28. Differences within a host missed by 0.14 eV, which is 90% of their mean size, though those over 0.2 eV had the right sign in 93% of pairs. The only three in oxides (Ga₂O₃ and ZnO) were all about 0.4 eV too shallow (34 to 71% of their depth). HSE06's gaps of GaN and AlN are 8% too narrow, and the other hybrids' 5 to 16% too wide. Oxides' gaps may be further off.", "relaxation_energies": "Missed. 20 were too large by 0.17 eV on average (53% of the measured mean), as an offset and not a factor, and the other hybrids' were larger still. In GaN about 0.07 eV of that comes from how the measured ones are defined. Changes within a host were good to 28%, and those over 0.1 eV had the right sign in 96% of pairs. Ten phonon energies were 37% too low, largely as they leave out the ions beyond the cell.", "light": "Missed. All 16 energies were too low, by 0.45 eV on average (17%; DD-r²SCAN's missed by 12% and HISS's by 11%) and by up to 1.3 in ZnO, though changes over 0.2 eV within a host all had the right sign. Ten widths in GaN were within 11% on average, but their order was unreliable.", "cross_sections": "Missed badly. 30 of 44 got a value. The 16 that release under three times their relaxation energy were off by a median factor of 10, and by up to 10⁵. The other 14 were off by a median factor of about 6,000, and by up to 10¹⁰ or more, nearly all too low, as were all 7 at attractive centres.", "barriers": "Missed. The cross-sections' own had a value for only 11, which missed by 0.02 eV on average, or as much as their size. Of the 16 classical barriers on the curves, 8 were under 0.1 eV, and the rest were 0.12 to 2.3 eV. So a high barrier or a small cross-section here doesn't show that the real capture is slow."}, "known_error": "A random sample, of 69 levels of 25 defects, was repeated in HSE06 in a cell about twice as large, at one k-point. In gaps over 2 eV the levels moved by 0.3% of the gap on average, the relaxation energies by 1.5% of their mean and the barriers by 5% of theirs. In narrower gaps those were 1.3%, 7% and 27%, the last mostly in a few cases. Cross-sections typically moved under twofold, but at worst by over 10⁵ (in Ge). By the later, fuller set of those repeats, about one in nine distances between the minima, and one in seven Huang–Rhys factors, moved by 10% or more. Searching 26 crossings in all coordinates changed their barriers by about 20% of their mean, and lowered 5 by over 0.1 eV. In a small cell, VASP's HSE06 repeated 172 sums of the two relaxation energies to 0.3% of their mean in the wider gaps, and to 0.5% in the narrower. In one more it ended in another electronic state, and was 55% higher. A barrier that rests on an extended curve is rough. Searching 61 defects again, with three times the random moves, found a lower state at 7 of their 183 stable charges (4%).", "definitions": "Q is the mass-weighted distance along the straight line from the higher charge's minimum (x = 0) to the lower's (x = 1). A charge's relaxation energy is its energy at the other's structure above its own minimum. Its phonon energy is from the cell's curvature along Q about that minimum, and its Huang–Rhys factor counts the phonons in its relaxation. A barrier on the curves is the least classical energy at which the two states meet, with the carrier at its band's edge. Tunnelling or a crossing off the line can make a real activation energy far lower, and a repulsive centre's field adds to it. Marcus's is (released − λ)²/4λ, for the mean relaxation energy λ, where the two are within twofold. A capture is inverted if it releases more than the final charge's relaxation energy. Light's energies are vertical ones, between the level and that band's edge. They're given where they lie in the gap and both charges keep the carrier on the defect, and don't show that it glows. A width is at half height, for a Gaussian. It takes one vibration along the line for all those in the cell, and so is narrower than they would give wherever soft and stiff ones both take part. A cross-section is for direct capture by many phonons alone, into one final structure, and is the coefficient over √(3kT/m), with the density-of-states mass. It leaves out capture through excited or hydrogen-like states, other vibrations, Auger capture and light, so a real one can be far larger. The carrier is taken to be in its band, though many oxides trap holes by themselves. A host's atom between the sites, with an empty site beside it, has sometimes just swung aside by about 1 Å, with its bonds whole. A small v is a vacancy.", "notes_with_values_in_HSE06_unless_they_name_another_method": ["In this host HSE06 traps a hole with no defect, about 0.35 eV from its band's edge. So a defect binds one only by as much as its level is deeper than that.", "Some of these results are doubtful; see the notes after them."], "band_gap_eV": {"HSE06": 5.62, "DD-r²SCAN": 6.33, "HISS": 6.49, "r²SCAN": 4.47}, "level_above_valence_band_eV": {"HSE06": 0.49, "DD-r²SCAN": 0.86, "HISS": 0.96, "r²SCAN": -0.08}, "distance_between_the_minima_u½Å": {"HSE06": 3.04, "DD-r²SCAN": 3.21, "HISS": 3.37, "r²SCAN": 2.4}, "longest_move_of_an_atom_Å": {"HSE06": 0.17, "DD-r²SCAN": 0.16, "HISS": 0.17, "r²SCAN": 0.15}, "part_of_each_relaxation_energy_from_ions_beyond_the_cell_eV": 0.29, "states": [{"charge": 1, "net_spin_μB": 1, "structure_in_HSE06": "One F lies on a 3-fold site of O, with 1 Hf at 2.17 Å, 1 Y at 2.19 Å, 1 Zr at 2.26 Å and 6 O at 2.41 to 2.73 Å. One Y lies on a 7-fold site of Zr, with 1 F at 2.19 Å and 6 O at 2.19 to 2.37 Å. Those two atoms are 2.19 Å apart.", "relaxation_is_a_rough_one_from_an_extended_curve_in": "HSE06, DD-r²SCAN, HISS and r²SCAN", "relaxation_energy_eV": {"HSE06": 0.98, "DD-r²SCAN": 1.12, "HISS": 1.33, "r²SCAN": 0.75}, "phonon_energy_meV": {"HSE06": 27, "DD-r²SCAN": 27, "HISS": 28, "r²SCAN": 22}, "Huang_Rhys_factor": {"HSE06": 29.0, "DD-r²SCAN": 34.0, "HISS": 41.0, "r²SCAN": 25.0}}, {"charge": 0, "net_spin_μB": 0, "structure_in_HSE06": "One F lies on a 3-fold site of O, with 1 Hf at 2.18 Å, 1 Y at 2.20 Å, 1 Zr at 2.26 Å and 6 O at 2.42 to 2.78 Å. One Y lies on a 7-fold site of Zr, with 6 O at 2.19 to 2.35 Å and 1 F at 2.20 Å. Those two atoms are 2.20 Å apart.", "relaxation_energy_eV": {"HSE06": 1.35, "DD-r²SCAN": 1.35, "HISS": 1.44, "r²SCAN": 0.92}, "phonon_energy_meV": {"HSE06": 31, "DD-r²SCAN": 30, "HISS": 30, "r²SCAN": 30}, "Huang_Rhys_factor": {"HSE06": 38.0, "DD-r²SCAN": 39.0, "HISS": 42.0, "r²SCAN": 24.0}}], "electron_capture": {"reaction": "F_O–Y_Zr(+1) + e⁻ → F_O–Y_Zr(0)", "centre": "attractive", "energy_released_eV": {"HSE06": 5.13, "DD-r²SCAN": 5.47, "HISS": 5.54, "r²SCAN": 4.54}, "barrier_rests_on_an_extended_curve_in": "r²SCAN", "barrier_on_the_curves_eV": {"DD-r²SCAN": "over 2.5", "HISS": "over 2.5"}, "Marcus's_barrier_eV": {"HSE06": "over 2.5", "DD-r²SCAN": "over 2.5", "HISS": "over 2.5", "r²SCAN": "over 2.5"}, "emitted_light_eV": {"HSE06": 3.78, "DD-r²SCAN": 4.12, "HISS": 4.1, "r²SCAN": 3.62}, "its_width_at_0_K_eV": {"HSE06": 0.58, "DD-r²SCAN": 0.56, "HISS": 0.56, "r²SCAN": 0.53}, "doubts_on_the_cross_section": "In HSE06 the capture releases over three times its relaxation energy, where one vibration gives far too little, and other routes usually take over. The coupling along the line is very weak, as it is where symmetry forbids it, so other vibrations, or a band just past the edge, may carry the capture. An attractive centre often captures much faster through its hydrogen-like states.", "direct_multiphonon_cross_section_at_300_K_cm²": {"HSE06": "under 1e-24", "DD-r²SCAN": "under 1e-24", "HISS": "under 1e-24", "r²SCAN": "under 1e-24"}, "in_HSE06": {"coupling_eV_per_u½Å": 0.004, "coupling_taken_at": "F_O–Y_Zr(+1)", "Sommerfeld_factor_at_300_K": 9.2}}, "hole_capture": {"reaction": "F_O–Y_Zr(0) + h⁺ → F_O–Y_Zr(+1)", "centre": "neutral", "energy_released_eV": {"HSE06": 0.49, "DD-r²SCAN": 0.86, "HISS": 0.96, "r²SCAN": -0.08}, "barrier_rests_on_an_extended_curve_in": "HSE06, DD-r²SCAN, HISS and r²SCAN", "barrier_on_the_curves_eV": {"HSE06": 0.08, "DD-r²SCAN": 0.02, "HISS": 0.03}, "Marcus's_barrier_eV": {"HSE06": 0.1, "DD-r²SCAN": 0.03, "HISS": 0.03, "r²SCAN": 0.25}, "absorbed_light_that_frees_the_carrier_eV": {"HSE06": 1.84, "DD-r²SCAN": 2.21, "HISS": 2.39, "r²SCAN": 0.84}, "doubts_on_the_cross_section": "A value over 1.7e-14 cm² passes what s-wave scattering allows at 300 K, so it only shows that the capture is very fast.", "direct_multiphonon_cross_section_at_300_K_cm²": {"HSE06": 3.3e-15, "DD-r²SCAN": 3.2e-14, "HISS": 2e-14, "r²SCAN": 2.7e-18}, "its_range_among_the_hybrids_in_decades": 1.0, "in_HSE06": {"coupling_eV_per_u½Å": 0.042, "coupling_taken_at": "F_O–Y_Zr(+1)", "Sommerfeld_factor_at_300_K": 1.0, "coefficient_at_300_K_cm³_per_s": 2.5e-08, "cross_section_cm²": {"150 K": 2e-15, "450 K": 4.4e-15}, "its_activation_energy_near_300_K_eV": 0.02}}, "agreement_between_methods": {"the_level_lies": {"in the gap's lower half": "HSE06, DD-r²SCAN and HISS", "outside the gap": "r²SCAN"}, "the_lower_barrier_on_the_curves_is": {"the hole's": "HSE06, DD-r²SCAN, HISS and r²SCAN"}, "the_electron's_capture_is": {"inverted": "HSE06, DD-r²SCAN, HISS and r²SCAN"}, "the_hole's_capture_is": {"not inverted": "HSE06, DD-r²SCAN, HISS and r²SCAN"}, "range_of_λ_among_the_hybrids_as_percent_of_its_mean": 17}, "atoms_in_HSE06": {"orbital_that_takes_the_carrier": "By Löwdin's projections at x = 0.5 and one k-point, which can make like atoms differ, it has 49% on O6 (mostly p), 25% on O11 (mostly p) and 5% on O10 (mostly p), and 8% on the half of the atoms that is furthest from the defect.", "bonds_and_near_distances_that_change_most_Å_from_+1_to_0": ["O6–O11 2.37 → 2.68", "O11–Hf4 2.305 → 2.134", "O6–Hf3 2.119 → 2.004", "O6–Y1 2.367 → 2.262", "O12–Hf3 2.138 → 2.231", "O6–Hf2 2.165 → 2.082", "Hf2–O13 2.045 → 2.113"], "columns": "atom | place at x = 0, in Å from the defect's middle | move to x = 1, in Å | moments at x = 0 and 1, in μB | Bader charges likewise", "nearest_atoms": ["F1 | 0.43 -0.93 -0.40 | 0.01 0.00 0.00 | 0.00 0.00 | -0.83 -0.83", "Y1 | -0.43 0.93 0.40 | 0.00 -0.02 0.06 | 0.01 0.00 | 2.29 2.29", "Hf1 | -0.12 -1.92 -2.25 | 0.01 -0.01 0.00 | 0.00 0.00 | 2.79 2.78", "O1 | 1.00 1.91 1.74 | 0.03 0.01 0.00 | 0.00 0.00 | -1.40 -1.40", "O2 | -1.55 2.30 -0.93 | 0.00 -0.01 0.01 | 0.00 0.00 | -1.40 -1.40", "O3 | -1.70 2.24 1.73 | -0.01 0.02 0.00 | 0.00 0.00 | -1.39 -1.39", "O4 | -2.20 -0.21 -0.42 | -0.02 0.01 0.03 | 0.01 0.00 | -1.36 -1.37", "Zr1 | 2.30 -1.91 0.42 | 0.00 0.00 0.01 | 0.00 0.00 | 2.75 2.74", "O5 | 1.21 1.89 -0.91 | 0.01 0.00 0.01 | 0.00 0.00 | -1.39 -1.39", "O6 | -1.16 -0.30 2.29 | 0.12 0.10 0.05 | 0.60 0.00 | -0.99 -1.39", "O7 | 1.19 -3.16 -0.89 | 0.01 0.00 -0.01 | 0.00 0.00 | -1.38 -1.39", "O8 | 3.01 -0.18 -0.35 | 0.01 0.00 0.00 | 0.00 0.00 | -1.36 -1.37", "O9 | -1.43 -2.86 -0.90 | 0.01 0.00 0.00 | 0.00 0.00 | -1.38 -1.38", "O10 | 1.50 -0.78 2.11 | 0.10 -0.02 0.01 | 0.04 0.00 | -1.38 -1.39", "Hf2 | -2.77 0.95 3.01 | 0.05 -0.11 -0.04 | -0.01 0.00 | 2.77 2.78", "Hf3 | -0.05 -1.97 2.97 | -0.04 0.12 -0.02 | 0.00 0.00 | 2.78 2.77", "O11 | -3.48 -0.79 2.19 | -0.16 -0.04 0.01 | 0.27 0.00 | -1.22 -1.38", "O12 | 1.17 -3.22 4.20 | 0.00 0.01 0.00 | 0.00 0.00 | -1.39 -1.39", "O13 | -4.12 1.89 4.24 | 0.01 -0.03 -0.03 | 0.00 0.00 | -1.38 -1.39", "O14 | -6.19 -0.18 2.23 | -0.07 0.00 -0.01 | 0.01 0.00 | -1.38 -1.38", "Hf4 | -5.36 -1.88 2.95 | 0.00 0.03 -0.02 | 0.01 0.00 | 2.78 2.78"]}, "curves_in_HSE06": {"columns": "x | Q in u½Å | the cell's energy in eV above its own minimum, of F_O–Y_Zr(+1) | of F_O–Y_Zr(0). Brackets mark a point that the curve leaves out, as one charge's electrons are changing their state there or before it, and a dash one that wasn't obtained.", "points": ["-1.66 | -5.06 | 2.619 | 7.629", "-1.24 | -3.78 | 1.413 | 5.403", "-0.83 | -2.53 | 0.611 | 3.583", "-0.42 | -1.28 | 0.153 | 2.156", "0.00 | 0.00 | 0.000 | 1.067", "0.25 | 0.76 | 0.050 | 0.601", "0.50 | 1.52 | 0.193 | 0.268", "0.75 | 2.28 | 0.402 | 0.067", "1.00 | 3.04 | (0.581) | 0.000", "1.36 | 4.14 | (0.700) | 0.142", "1.74 | 5.30 | (1.131) | 0.604", "2.12 | 6.46 | (1.900) | 1.407", "2.52 | 7.66 | (3.068) | 2.610"]}, "host_crystal": {"primitive_cell_Å": ["0.0000 5.0511 0.0000", "-0.0077 0.0000 5.0781", "5.2654 0.0000 -0.0080"], "supercell_matrix": [[-2, 1, -1], [1, -2, -1], [-1, -2, 1]], "nearest_image_Å": 12.5, "means_over_directions_in_r²SCAN": {"optical_permittivity": 4.88, "static_permittivity": 23.6, "mean_longitudinal_optical_phonon_meV": 83}, "masses_of_one_band_and_valley_in_HSE06": {"electron": {"density_of_states": 1.8, "harmonic_mean": 1.8}, "hole": {"density_of_states": 2.5, "harmonic_mean": 1.7}}}, "notes_on_the_results": {"notes_with_values_in_HSE06_unless_they_name_another_method": ["The search for starts, in HSE06 or r²SCAN, met a state a little under its own lowest F_O–Y_Zr(+1), at this charge or another, in which the host had rearranged further or another defect had formed. That state wasn't taken as a start.", "In r²SCAN the level lies outside the gap, so one of the two charges would give up its carrier to a band.", "With no defect, this host traps two holes in HSE06 as an O–O bond, and this level is little deeper than that, if at all. "]}, "run_times": ["HSE06 relaxation and search for lower electronic states in our DFT code, 3 runs (144 atoms): 29 to 39 s each on one H100.", "HSE06 in our DFT code: both charges' relaxations, the points of both curves, and the searches for lower electronic states (144 atoms): 297 s on one H100.", "HSE06 relaxation of the perfect supercell, and band edges in the primitive cell, in our DFT code (144 atoms): 24 s on one H200.", "HSE06 electron–phonon couplings with the band edges in our DFT code (144 atoms): 104 s on one H100.", "DD-r²SCAN in our DFT code: both charges' relaxations, the points of both curves, and the searches for lower electronic states (144 atoms): 366 s on one H100.", "DD-r²SCAN relaxation of the perfect supercell, and band edges in the primitive cell, in our DFT code (144 atoms): 31 s on one H200.", "HISS in our DFT code: both charges' relaxations, the points of both curves, and the searches for lower electronic states (144 atoms): 349 s on one H100.", "HISS relaxation of the perfect supercell, and band edges in the primitive cell, in our DFT code (144 atoms): 34 s on one H200.", "r²SCAN in our DFT code: both charges' relaxations, the points of both curves, and the searches for lower electronic states (144 atoms): 1,404 s on 32 vCPUs (Intel Xeon Platinum 8488C).", "r²SCAN relaxation of the perfect supercell, and band edges in the primitive cell, in our DFT code (144 atoms): 30 s on 32 vCPUs (AMD EPYC)."]}